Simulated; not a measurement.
{"formula": "Ba4Cu2O7", "space_group": "P2_1/c", "property": "band gap", "method": {"name": "HSE06, without phonons or spin–orbit coupling, but for the values that name the coupling", "program": "dft", "known_error": "In our one test on a compound with trivalent Cu, Ag or Au, the mixed-valent AgO, HSE06's gap was a few tenths of an eV narrower than the measured one, though it often overstates other metals' gaps between d levels."}, "notes": ["If this gap lies between the filled and the empty d levels of Cu, HSE06 may overstate it, since in pyrite it sets such levels over 1 eV farther apart than GW does (Zhang and Jiang, 2021, Front. Chem. 9, 747972).", "HSE06's band edges were sought on its k-mesh, at points where the ground state's bands lie at or near their edges, and where its own levels pointed to a narrower gap. So a place that symmetry doesn't fix is usually taken from those bands, and is only rough.", "Coordinates of k are in the reciprocal axes of the conventional cell."], "values": {"band_gap_eV": 2.16, "gap_type": "indirect", "valence_top_at": "near k = (0.12, 0.37, 0.38)", "conduction_bottom_at": "near k = (0.5, 0.39, 0)", "least_direct_gap_eV": 2.19, "least_direct_gap_at": "near k = (0.07, 0.37, −0.35)", "band_gap_with_spin_orbit_eV": 2.15}, "structure": {"cell": {"a": 7.016, "b": 5.73, "c": 11.353, "beta": 113.91}, "sites": [["Ba", "4e", 0.2869, 0.2407, 0.9387], ["Ba", "4e", 0.2871, 0.7361, 0.7051], ["Cu", "4e", 0.0002, 0.7451, 0.3838], ["O", "2a", 0, 0, 0], ["O", "4e", -0.0001, 0.0201, 0.7232], ["O", "4e", 0.2938, 0.2399, 0.6851], ["O", "4e", 0.2943, 0.743, 0.9616]], "relaxed_in": "r²SCAN", "starting_structure": "a guess, made by putting other elements into another crystal's structure, and relaxing or resizing it with learned potentials"}, "ground_state": {"method": "r²SCAN", "program": "dft", "energy_above_hull_meV_per_atom": 0, "band_gap_eV": 1.05, "magnetic_order": "none"}, "notes_on_the_results": {"notes": ["The gap with spin–orbit coupling is HSE06's, less the 0.01 eV that the coupling takes from the gap in r²SCAN on this structure.", "In hindsight, the test on AgO probably shows no error of HSE06's."]}, "run_times": {"this_property": ["HSE06 single point with band energies (26 atoms, 36 k-points, bands at 4 k-points): 34 s on 32 vCPUs (AMD EPYC).", "r²SCAN+SOC single point with band energies (26 atoms, 24 k-points, with a search for the band edges over many further k-points): 30 s on 16 vCPUs (AMD EPYC).", "Together these used 26 vCPU-minutes.", "Of these, the runs added for a study of the band edges with spin–orbit coupling (methods run: r²SCAN+SOC) used 8.0 vCPU-minutes.", "A calculation may also rest on runs that weren't added for it."]}}